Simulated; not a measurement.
{"series": "2 F at the O vacancy of amorphous SiO₂ in a stack of amorphous SiO₂ on amorphous InGaZnO₄ (model 2), by its depth at interface 2, amorphous InGaZnO₄ over amorphous SiO₂", "what_changes": "its depth, and with it the local bonds and strain, which differ from site to site", "about": "These values are gathered from the members' own records, and the series may have further members that aren't given here. A pair of members is compared in the methods that have both. The methods disagree on it if two put it in opposite orders, each by more than any stated margin, and it's otherwise too close to tell if one is within that margin. Signs are counted likewise. A percentage is null where the mean size is within the margin. Agreement between methods doesn't show that they're right.", "quantities": [{"quantity": "the binding energy against the free atoms or radicals, in eV, with the Fermi level at mid-gap in amorphous InGaZnO₄", "methods_and_checks": ["Plane-wave PAW DFT, with waves that fade out about a cutoff of 510 eV and end at 561, the one k-point (¼, ¼, ¼) and 0.01 eV of Gaussian smearing. The meta-GGA r²SCAN and the screened hybrid HSE06 each relaxed all the atoms, at a fixed lattice. The learned potential PET-MAD proposed the forms. Each defect is in its lowest held charge, and a group such as OH is whole unless a note says otherwise. A layer's band edges are calculated apart, in the same functional on a k-mesh, and lined up by the potential at its inner atoms. They are the bulk material's, and lack a thin layer's confinement, though a monolayer's are those of the lone sheet. A crystal's have r²SCAN's shift from spin–orbit coupling, which nothing else has, and a glass's lie in the tails of its bands. Against 10 measured activation energies of H₂'s reaction with dangling bonds and of the H's loss, with zero-point terms, HSE06 was 0.35 eV off on average (16% of their size). That missed our marks, but beat predicting no change between like cases. The others' mean misses were: HISS 0.36 eV (17%), r²SCAN 0.39 eV (18%). At the Si and Ge of a channel, its barriers counted from H₂ in the gas were on average 0.33 eV too low (21%), and its energies to free an H atom 0.48 eV too high (18%). Some of the measured barriers count from H₂ dissolved in the oxide, which could move that first error by 0.1 eV (6%) either way. Those are all in Si, SiGe, SiC or SiO₂, and no other material's, passivant's or step's energy was checked. r²SCAN's anharmonic X–H stretches were on average 2.6% from 12 measured ones, some of them on free surfaces. That failed our check, as it did no better between like cases than predicting no change. Against 10 measured levels of dangling bonds at Si and SiC under SiO₂, HSE06 was 0.58 eV off on average (28% of the gap). That failed our check, as it did no better between like cases than predicting no change. On Si its +1/0 levels were on average 0.31 eV too low (28%), and its 0/−1 levels 0.13 eV too high (12%). On SiC those of a C adatom over a second-layer C, which may not be the measured centre, were 2.01 eV too high (62%). Against 46 measured levels of main-group defects in bulk crystals, placed in the middle of such stacks' channels, HSE06 gave a value for 43, and was 0.13 eV off on average (7% of the gap). That missed our marks, but beat predicting no change between like cases. Against 24 measured levels of transition metals placed likewise, HSE06 was 0.18 eV off on average (13% of the gap). That passed our check. Against 9 measured levels in insulators, which are less surely assigned, HSE06 gave a value for 7, and was 0.54 eV off on average (8% of the insulator's calculated gap), mostly too low. That missed our marks, but beat predicting no change between like cases. Against 36 measured valence offsets at insulators, HSE06 was 0.73 eV off on average (36% of their size), mostly too low. That missed our marks, but beat predicting no change between like cases. HSE06's isotropic hyperfine couplings were a median of 22% from 9 measured ones. That missed our marks, but beat predicting no change between like cases. For amorphous SiO₂ on amorphous InGaZnO₄ (model 2), the HSE06 barrier for holes from amorphous InGaZnO₄ into amorphous SiO₂, as a mean over its interfaces, is 0.48 eV (30%) under one laboratory's measurement."], "members": [{"member": "at a depth of -0.5 Å (O101, which was bonded to two In and one Si)", "note": "At mid-gap HSE06 has the charge +2 when bare, and 0 with the passivant. Bare: In HSE06's charge +2 the atoms that have moved or rebonded reach nearly or right across the cell, so that form may need its own periodic images. Bare: In HSE06's charge +2 every held start rebonded, so that the defect left the site at which it was made, or spread into the glass. A level to a charge that stayed includes that rearrangement, which needn't be undone when the carrier returns.", "HSE06": 6.35, "HISS": 6.54, "r²SCAN": 7.61}, {"member": "at a depth of 0.5 Å (O176, which was bonded to two Zn and one Si)", "note": "At mid-gap HSE06 has the charge +2 when bare, and 0 with the passivant. Bare: In HSE06 these atoms have left their sites in the clean stack, by up to 1.9 Å: in charge +2 and 0, Si142. The energies and levels of such a charge include that rearrangement. Bare: In charge 0 the atoms ended in different forms in HSE06 and r²SCAN, so part of their difference is one of structure.", "HSE06": 7.46, "HISS": 7.68, "r²SCAN": 8.65}, {"member": "at a depth of 1.8 Å (O100, which was bonded to one In and one Si)", "note": "At mid-gap HSE06 has the charge +2 when bare, and 0 with the passivant.", "HSE06": 6.58, "HISS": 6.65, "r²SCAN": 7.79}, {"member": "at a depth of 5.7 Å (O132, which was bonded to two Si)", "note": "At mid-gap HSE06 has the charge +2 when bare, and 0 with the passivant. "}]}, {"quantity": "the energy that passivation takes up, in eV, with atoms exchanged with their elements and the Fermi level at mid-gap in amorphous InGaZnO₄", "methods_and_checks": ["Plane-wave PAW DFT, with waves that fade out about a cutoff of 510 eV and end at 561, the one k-point (¼, ¼, ¼) and 0.01 eV of Gaussian smearing. The meta-GGA r²SCAN and the screened hybrid HSE06 each relaxed all the atoms, at a fixed lattice. The learned potential PET-MAD proposed the forms. Each defect is in its lowest held charge, and a group such as OH is whole unless a note says otherwise. A layer's band edges are calculated apart, in the same functional on a k-mesh, and lined up by the potential at its inner atoms. They are the bulk material's, and lack a thin layer's confinement, though a monolayer's are those of the lone sheet. A crystal's have r²SCAN's shift from spin–orbit coupling, which nothing else has, and a glass's lie in the tails of its bands. Against 10 measured activation energies of H₂'s reaction with dangling bonds and of the H's loss, with zero-point terms, HSE06 was 0.35 eV off on average (16% of their size). That missed our marks, but beat predicting no change between like cases. The others' mean misses were: HISS 0.36 eV (17%), r²SCAN 0.39 eV (18%). At the Si and Ge of a channel, its barriers counted from H₂ in the gas were on average 0.33 eV too low (21%), and its energies to free an H atom 0.48 eV too high (18%). Some of the measured barriers count from H₂ dissolved in the oxide, which could move that first error by 0.1 eV (6%) either way. Those are all in Si, SiGe, SiC or SiO₂, and no other material's, passivant's or step's energy was checked. r²SCAN's anharmonic X–H stretches were on average 2.6% from 12 measured ones, some of them on free surfaces. That failed our check, as it did no better between like cases than predicting no change. Against 10 measured levels of dangling bonds at Si and SiC under SiO₂, HSE06 was 0.58 eV off on average (28% of the gap). That failed our check, as it did no better between like cases than predicting no change. On Si its +1/0 levels were on average 0.31 eV too low (28%), and its 0/−1 levels 0.13 eV too high (12%). On SiC those of a C adatom over a second-layer C, which may not be the measured centre, were 2.01 eV too high (62%). Against 46 measured levels of main-group defects in bulk crystals, placed in the middle of such stacks' channels, HSE06 gave a value for 43, and was 0.13 eV off on average (7% of the gap). That missed our marks, but beat predicting no change between like cases. Against 24 measured levels of transition metals placed likewise, HSE06 was 0.18 eV off on average (13% of the gap). That passed our check. Against 9 measured levels in insulators, which are less surely assigned, HSE06 gave a value for 7, and was 0.54 eV off on average (8% of the insulator's calculated gap), mostly too low. That missed our marks, but beat predicting no change between like cases. Against 36 measured valence offsets at insulators, HSE06 was 0.73 eV off on average (36% of their size), mostly too low. That missed our marks, but beat predicting no change between like cases. HSE06's isotropic hyperfine couplings were a median of 22% from 9 measured ones. That missed our marks, but beat predicting no change between like cases. For amorphous SiO₂ on amorphous InGaZnO₄ (model 2), the HSE06 barrier for holes from amorphous InGaZnO₄ into amorphous SiO₂, as a mean over its interfaces, is 0.48 eV (30%) under one laboratory's measurement."], "members": [{"member": "at a depth of -0.5 Å (O101, which was bonded to two In and one Si)", "note": "At mid-gap HSE06 has the charge +2 when bare, and 0 with the passivant. Bare: In HSE06's charge +2 the atoms that have moved or rebonded reach nearly or right across the cell, so that form may need its own periodic images. Bare: In HSE06's charge +2 every held start rebonded, so that the defect left the site at which it was made, or spread into the glass. A level to a charge that stayed includes that rearrangement, which needn't be undone when the carrier returns.", "HSE06": -4.8, "HISS": -5.24, "r²SCAN": -5.9}, {"member": "at a depth of 0.5 Å (O176, which was bonded to two Zn and one Si)", "note": "At mid-gap HSE06 has the charge +2 when bare, and 0 with the passivant. Bare: In HSE06 these atoms have left their sites in the clean stack, by up to 1.9 Å: in charge +2 and 0, Si142. The energies and levels of such a charge include that rearrangement. Bare: In charge 0 the atoms ended in different forms in HSE06 and r²SCAN, so part of their difference is one of structure.", "HSE06": -5.91, "HISS": -6.38, "r²SCAN": -6.94}, {"member": "at a depth of 1.8 Å (O100, which was bonded to one In and one Si)", "note": "At mid-gap HSE06 has the charge +2 when bare, and 0 with the passivant.", "HSE06": -5.02, "HISS": -5.36, "r²SCAN": -6.08}, {"member": "at a depth of 5.7 Å (O132, which was bonded to two Si)", "note": "At mid-gap HSE06 has the charge +2 when bare, and 0 with the passivant. "}]}]}